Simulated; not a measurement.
{"material": "amorphous SiO₂/largely crystalline HfO₂ with an oxide layer of 75% Ho and 25% Nb", "family": "dipole layers between amorphous silica and largely crystalline hafnia", "design": {"dopant": "Nb", "codopant": "Ho", "share": 75}, "added_cations_1e14_per_cm2": {"Ho": 5.44, "Nb": 1.81}, "method": "Learned potentials made this structure. NEP89 quenched the two films, and PET-MAD relaxed them, and then, with every mass set to 25 u, melted the middle of the stack at 5000 K, held it at 3200 K for 4.5 ps, cooled it to 1400 K in 9 ps and then to 100 K, and relaxed it. r²SCAN in our DFT code at 500 eV (PAW, Γ point, dipole correction) then relaxed it for up to 12 steps, towards 0.12 eV/Å. Atoms tagged 0 stayed where the potentials put them, and those tagged 2 moved as one body. The undoped stacks' and crystalline oxides' values were calculated beforehand in our DFT code, with the same PAW files. A threshold shift is the vacuum step of a blank, which is the same stack with a layer of HfO₂, less this stack's. The learned potential is poor for open 4f shells, so it melted Y in place of Ho, and only the DFT relaxation tells the two apart. There Ho is trivalent, with its 4f electrons held in the core, so their levels are left out of the gap.", "check_against_measurements": "This method missed its check: for six elements, differences between mean shifts were 0.32 V off, where 0.25 was allowed and predicting no change gives 0.44. That supports a large change's direction, and not its size. The other quantities are unchecked. No measured shift was compared for Ho. No measured shift was compared for Nb.", "limits": "There is no silicon channel, gate metal or fixed charge, and the layer was put at the interface by hand. The potentials have no explicit long-range electrostatics. PET-MAD's energies favour large dipoles more than r²SCAN's do, so it probably exaggerates differences between layers. The slab's free faces can set its gap. The melt's height is fixed by an assumed volume for each oxide, which the added thickness mostly repeats.", "note": "This is one small glass. Its step scatters from glass to glass by 0.6 to 1.2 V, depending on the layer, so only the mean of many is a prediction. A state's shares are as our DFT code divides it among the atoms, and another division would give other shares.", "caution": "Some of these results are doubtful; see the notes after them.", "zero_of_the_shifts": "The blank only adds HfO₂ to HfO₂, which should shift nothing, yet its vacuum step lies 0.26 ± 0.05 V from that of the stack with no layer, for an unknown cause. So the zero of these shifts is unsure by about that much, and those from the blank were mostly more negative than the measured ones.", "threshold_shift_of_all_cells_V": {"mean": -0.393, "standard_error": 0.077, "cells": 127, "mean_from_the_stack_with_no_layer": -0.137}, "r2SCAN": {"vacuum_step_hafnia_less_silica_eV": -1.375, "slab_gap_eV": 3.743, "highest_filled_state_shares": {"O": 0.95, "Si": 0.01, "Hf": 0.03, "Ho": 0.01, "Nb": 0.0}, "lowest_empty_state_shares": {"O": 0.31, "Si": 0.01, "Hf": 0.02, "Ho": 0.03, "Nb": 0.63}, "threshold_shift_V": -0.209, "largest_force_left_eV_per_angstrom": 0.088, "dopants": {"Ho": {"effective_coordination_number": 5.24, "oxygen_bond_angstrom": 2.266, "share_of_its_oxygens_on_Si": 0.27, "share_of_its_oxygens_on_Hf": 0.58}, "Nb": {"effective_coordination_number": 4.55, "oxygen_bond_angstrom": 1.901, "share_of_its_oxygens_on_Si": 0.33, "share_of_its_oxygens_on_Hf": 0.22}}, "Si_O_Si_bridges": 43, "oxygens_on_one_Si": 10, "O_O_bonds": 0}, "structure_from_the_learned_potentials": {"cell_angstrom": [10.5, 10.5, 30.0], "elements": "O O Si O O O O Si O O O Si O O O Si O Si Si O O O O O O O Si O Si Si O O O Si O O Si O Si O Si O O O O Si O O Si O Si O O O O Si O O Si O O Si Si O O Si Si O Si Si O O O Hf O Hf O Hf Hf Hf Hf Hf O O O O O Hf O O O O O O O Hf O Hf O Hf O Hf O O Hf O Hf O Hf O O O Hf O O O O Hf O O O O O Hf O Hf Hf O O O Hf O Hf O O O O Hf O Hf O O O O Ho O O O O O O Ho Ho O O O O Nb Ho Ho O O Ho Nb O O", "tags": "0111011001111001111101001101100101010000011001100000110001111011000011011112221212222212111212112221222111221211112221221212112112111111222221211111111111111111111111", "positions_angstrom": [[8.967, 6.445, 8.535], [9.916, 8.283, 16.755], [1.64, 2.276, 11.021], [5.044, 6.827, 10.025], [9.405, 0.626, 8.421], [5.868, 7.888, 12.257], [9.399, 4.792, 10.679], [9.169, 3.607, 6.666], [5.308, 5.463, 5.707], [5.922, 3.308, 13.578], [8.886, 3.102, 12.712], [9.392, 6.807, 17.085], [0.839, 8.663, 11.626], [7.286, 8.563, 8.299], [1.901, 3.538, 7.948], [9.866, 9.252, 11.263], [0.609, 1.923, 9.824], [2.094, 4.434, 9.287], [9.614, 1.339, 9.836], [2.838, 9.404, 10.037], [4.008, 9.13, 7.788], [3.695, 4.686, 9.411], [6.119, 5.39, 8.14], [0.86, 5.498, 9.208], [0.703, 10.466, 15.94], [7.005, 4.356, 11.377], [3.455, 10.267, 8.783], [7.813, 6.743, 13.466], [2.453, 8.816, 11.481], [6.698, 5.622, 6.588], [3.082, 10.198, 5.626], [9.627, 8.706, 9.738], [2.336, 0.606, 7.959], [8.432, 3.638, 11.266], [7.866, 4.524, 6.241], [8.438, 2.376, 10.23], [9.377, 0.523, 6.794], [7.292, 7.122, 6.232], [1.704, 3.716, 6.345], [3.676, 7.601, 5.492], [1.979, 0.696, 6.364], [3.328, 9.678, 15.393], [3.246, 7.42, 11.778], [3.804, 6.419, 7.672], [4.608, 0.813, 9.306], [5.637, 3.927, 12.129], [5.25, 0.339, 11.975], [8.884, 2.026, 6.342], [8.414, 7.812, 9.209], [9.402, 3.874, 8.251], [4.685, 5.792, 8.863], [0.396, 0.261, 6.217], [1.951, 3.812, 10.755], [2.915, 1.326, 11.079], [2.661, 4.949, 5.782], [9.754, 5.168, 9.156], [0.123, 4.007, 5.984], [0.975, 2.216, 12.445], [7.237, 7.281, 14.941], [4.808, 5.34, 12.237], [7.696, 7.194, 10.575], [7.172, 8.71, 6.665], [7.55, 7.615, 12.123], [4.986, 2.841, 11.122], [8.358, 9.813, 6.296], [4.127, 9.036, 6.171], [3.829, 6.07, 6.089], [2.122, 2.226, 5.789], [4.735, 6.819, 11.601], [4.54, 1.3, 10.908], [5.762, 9.239, 5.999], [9.661, 0.34, 11.117], [2.454, 10.018, 18.37], [6.779, 2.261, 15.055], [2.822, 2.09, 17.189], [3.752, 9.388, 22.973], [0.25, 5.507, 24.453], [1.999, 1.552, 24.076], [1.042, 0.854, 17.633], [7.247, 4.144, 22.983], [4.906, 8.056, 19.392], [2.0, 6.804, 24.081], [8.99, 5.554, 22.502], [7.252, 7.952, 24.508], [8.988, 0.304, 22.49], [0.25, 7.95, 24.504], [3.896, 9.357, 20.786], [0.25, 4.141, 22.978], [7.265, 9.688, 20.85], [2.934, 5.496, 16.209], [7.368, 1.571, 19.828], [5.503, 8.274, 22.692], [6.431, 3.744, 16.388], [1.999, 5.553, 22.498], [5.207, 1.836, 18.482], [0.06, 3.245, 19.372], [7.247, 2.699, 24.506], [7.249, 9.39, 22.973], [8.996, 3.028, 22.689], [8.643, 5.611, 20.2], [8.999, 8.274, 22.689], [0.249, 9.389, 22.975], [7.244, 0.257, 24.447], [9.88, 1.98, 20.621], [5.723, 0.522, 20.259], [8.671, 4.047, 18.891], [8.995, 1.553, 24.075], [5.498, 3.027, 22.692], [2.214, 10.481, 20.381], [5.501, 5.556, 22.5], [1.937, 4.28, 18.832], [7.158, 4.398, 20.886], [9.037, 0.257, 20.294], [7.56, 1.479, 16.944], [3.751, 0.254, 24.446], [2.001, 3.024, 22.687], [0.25, 2.697, 24.499], [6.999, 2.869, 18.196], [5.497, 0.304, 22.488], [3.75, 7.949, 24.504], [3.637, 4.141, 20.832], [2.0, 8.274, 22.689], [9.002, 6.733, 18.672], [5.501, 6.803, 24.086], [6.465, 6.805, 19.762], [3.502, 2.829, 19.126], [5.498, 1.55, 24.076], [0.144, 5.793, 16.787], [3.884, 6.655, 20.477], [0.242, 0.256, 24.446], [5.379, 5.246, 20.427], [0.335, 9.739, 20.834], [2.062, 5.754, 20.28], [0.083, 4.892, 20.679], [1.312, 7.875, 14.751], [9.757, 0.142, 18.377], [7.246, 5.507, 24.464], [8.998, 6.804, 24.085], [3.746, 2.696, 24.506], [3.75, 4.141, 22.98], [1.997, 0.302, 22.493], [3.847, 1.394, 20.522], [3.75, 5.506, 24.455], [5.148, 4.327, 18.645], [4.325, 0.316, 17.032], [5.451, 0.836, 15.174], [0.332, 2.822, 14.893], [5.677, 6.909, 15.043], [1.559, 7.137, 19.112], [4.21, 7.419, 17.706], [0.153, 10.464, 13.55], [5.079, 9.68, 13.759], [5.011, 5.589, 16.578], [0.081, 2.628, 17.498], [2.89, 9.657, 12.823], [8.649, 8.811, 12.246], [7.314, 8.913, 15.032], [1.635, 9.569, 14.412], [1.937, 7.369, 16.99], [8.815, 10.14, 16.224], [5.547, 9.81, 18.641], [8.426, 1.19, 14.532], [1.382, 4.029, 16.382], [10.058, 1.841, 13.623], [8.047, 6.512, 16.156], [1.631, 1.769, 19.525]]}, "structure_after_r2SCAN": {"cell_angstrom": [10.5, 10.5, 30.0], "elements": "O O Si O O O O Si O O O Si O O O Si O Si Si O O O O O O O Si O Si Si O O O Si O O Si O Si O Si O O O O Si O O Si O Si O O O O Si O O Si O O Si Si O O Si Si O Si Si O O O Hf O Hf O Hf Hf Hf Hf Hf O O O O O Hf O O O O O O O Hf O Hf O Hf O Hf O O Hf O Hf O Hf O O O Hf O O O O Hf O O O O O Hf O Hf Hf O O O Hf O Hf O O O O Hf O Hf O O O O Ho O O O O O O Ho Ho O O O O Nb Ho Ho O O Ho Nb O O", "tags": "0111011001111001111101001101100101010000011001100000110001111011000011011112221212222212111212112221222111221211112221221212112112111111222221211111111111111111111111", "positions_angstrom": [[8.967, 6.445, 8.535], [9.493, 8.399, 16.819], [1.546, 2.303, 11.086], [4.987, 6.863, 10.006], [9.405, 0.626, 8.421], [5.745, 7.963, 12.211], [9.346, 4.8, 10.665], [9.169, 3.607, 6.666], [5.308, 5.463, 5.707], [5.801, 3.369, 13.553], [8.792, 3.126, 12.647], [8.967, 6.922, 17.135], [0.746, 8.732, 11.659], [7.286, 8.563, 8.299], [1.901, 3.538, 7.948], [9.763, 9.294, 11.287], [0.508, 1.984, 9.882], [2.086, 4.421, 9.302], [9.527, 1.373, 9.826], [2.8, 9.442, 10.057], [4.008, 9.13, 7.788], [3.686, 4.687, 9.414], [6.119, 5.39, 8.14], [0.86, 5.498, 9.208], [0.288, 10.56, 15.91], [6.917, 4.398, 11.345], [3.455, 10.267, 8.783], [7.57, 6.827, 13.502], [2.362, 8.869, 11.498], [6.698, 5.622, 6.588], [3.082, 10.198, 5.626], [9.602, 8.712, 9.762], [2.336, 0.606, 7.959], [8.332, 3.664, 11.203], [7.866, 4.524, 6.241], [8.324, 2.407, 10.166], [9.377, 0.523, 6.794], [7.292, 7.122, 6.232], [1.704, 3.716, 6.345], [3.676, 7.601, 5.492], [1.979, 0.696, 6.364], [2.943, 9.765, 15.455], [3.146, 7.461, 11.764], [3.804, 6.419, 7.672], [4.608, 0.813, 9.306], [5.544, 3.97, 12.091], [5.1, 0.356, 12.03], [8.884, 2.026, 6.342], [8.414, 7.812, 9.209], [9.402, 3.874, 8.251], [4.685, 5.792, 8.863], [0.396, 0.261, 6.217], [1.92, 3.823, 10.786], [2.83, 1.357, 11.064], [2.661, 4.949, 5.782], [9.754, 5.168, 9.156], [0.123, 4.007, 5.984], [0.871, 2.188, 12.509], [6.881, 7.357, 14.928], [4.713, 5.382, 12.191], [7.649, 7.221, 10.578], [7.172, 8.71, 6.665], [7.419, 7.67, 12.115], [4.925, 2.849, 11.106], [8.358, 9.813, 6.296], [4.127, 9.036, 6.171], [3.829, 6.07, 6.089], [2.122, 2.226, 5.789], [4.638, 6.872, 11.574], [4.459, 1.312, 10.912], [5.762, 9.239, 5.999], [9.509, 0.367, 11.095], [1.938, 10.135, 18.369], [6.435, 2.331, 15.126], [2.34, 2.202, 17.221], [3.157, 9.456, 22.993], [-0.345, 5.575, 24.473], [1.404, 1.62, 24.096], [0.548, 0.98, 17.607], [6.652, 4.212, 23.003], [4.444, 8.146, 19.474], [1.405, 6.872, 24.101], [8.395, 5.622, 22.521], [6.657, 8.02, 24.528], [8.393, 0.372, 22.51], [-0.345, 8.018, 24.524], [3.323, 9.436, 20.808], [-0.346, 4.209, 22.998], [6.67, 9.749, 20.859], [2.52, 5.633, 16.306], [6.826, 1.64, 19.873], [4.908, 8.342, 22.712], [5.952, 3.813, 16.424], [1.404, 5.621, 22.518], [4.68, 1.942, 18.558], [-0.493, 3.339, 19.383], [6.652, 2.767, 24.526], [6.654, 9.458, 22.993], [8.401, 3.096, 22.709], [8.051, 5.699, 20.221], [8.404, 8.342, 22.709], [-0.347, 9.457, 22.994], [6.649, 0.325, 24.467], [9.334, 2.056, 20.623], [5.155, 0.619, 20.299], [8.111, 4.128, 18.915], [8.4, 1.622, 24.095], [4.903, 3.096, 22.712], [1.641, 10.556, 20.378], [4.906, 5.624, 22.519], [1.396, 4.38, 18.853], [6.581, 4.443, 20.907], [8.487, 0.341, 20.3], [7.086, 1.535, 17.018], [3.156, 0.322, 24.466], [1.406, 3.093, 22.706], [-0.345, 2.765, 24.518], [6.473, 2.94, 18.241], [4.902, 0.373, 22.508], [3.155, 8.017, 24.523], [3.074, 4.225, 20.854], [1.405, 8.342, 22.709], [8.512, 6.805, 18.7], [4.906, 6.871, 24.106], [5.992, 6.856, 19.838], [2.948, 2.913, 19.165], [4.902, 1.618, 24.096], [-0.268, 5.926, 16.844], [3.352, 6.739, 20.475], [-0.354, 0.325, 24.466], [4.818, 5.31, 20.446], [-0.243, 9.813, 20.857], [1.502, 5.846, 20.3], [-0.483, 4.977, 20.698], [0.942, 7.957, 14.809], [9.264, 0.262, 18.374], [6.651, 5.575, 24.483], [8.403, 6.873, 24.105], [3.151, 2.765, 24.525], [3.155, 4.209, 23.0], [1.402, 0.37, 22.513], [3.267, 1.471, 20.555], [3.154, 5.575, 24.475], [4.605, 4.432, 18.651], [3.85, 0.464, 17.047], [5.073, 0.917, 15.198], [0.144, 2.913, 14.906], [5.315, 6.985, 15.02], [1.047, 7.247, 19.142], [3.794, 7.512, 17.77], [-0.135, 10.506, 13.508], [4.819, 9.735, 13.818], [4.582, 5.734, 16.62], [-0.415, 2.766, 17.493], [2.72, 9.676, 12.885], [8.55, 8.83, 12.263], [6.944, 9.0, 15.008], [1.317, 9.621, 14.407], [1.513, 7.491, 17.05], [8.418, 10.233, 16.235], [4.964, 9.921, 18.672], [8.183, 1.367, 14.632], [0.957, 4.176, 16.458], [9.86, 1.907, 13.656], [7.644, 6.618, 16.186], [1.083, 1.863, 19.533]]}, "notes_on_the_results": {"known_limit": "Where our DFT code holds a lanthanide's 4f shell in the core, it uses pslibrary's PAW files with an added f projector. That projector was set by agreement with VASP, so a repeat in VASP isn't wholly independent. "}, "run_times": ["melt and quench of 2 cells with the learned potential PET-MAD, 64 runs (166 atoms): 2,017 to 4,886 s each on 4 vCPUs (AMD EPYC, Intel Xeon).", "r²SCAN relaxation in our DFT code, 128 runs (166 atoms): 128 to 1,450 s each on 16 vCPUs (AMD EPYC, Intel Xeon).", "HSE06 single point in our DFT code, 4 runs (166 atoms): 413 to 630 s each on 16 vCPUs (AMD EPYC)."]}